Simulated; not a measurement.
{"formula": "ZrCoRhAl", "space_group": "F-43m", "property": "optical response and colour of a metal", "method": {"name": "r²SCAN", "program": "dft", "known_error": "In our tests on 21 metals, its reflectance near 633 nm missed the measured one by 4 percentage points in the median, but by 19 to 28 in copper, TiN and AuAl₂, and in an earlier test by 38 in VN."}, "notes": ["The spectrum is that of independent particles, without local fields or spin–orbit coupling. The free electrons' damping isn't calculated, but taken as 0.1 eV. The transitions between bands are smeared by 0.1 eV, and their lifetimes, which would smooth peaks and dips, are left out.", "A reflectance is a flat surface's at normal incidence, and the colour is that of its mirror reflection in daylight. They and ε are means over polarisations. The film is free-standing and has that mean ε, and the sunlight is AM1.5G. The sphere is far smaller than the wavelength, and a value for a range is a mean over photon energy. The dip is the lowest clear local minimum from 390 to 750 nm, and its place is only rough.", "These are the figures of the magnetic order that is given, and can change much with that order. The plasma energy and colour can be far off if the moments are false. Its magnetic order, with its orbitals, has less symmetry than the structure, and so adds to any difference between polarisations. Domains, or warmth, would average that part out.", "The lowest plasmon is taken as the first energy at which ε₁ rises through zero with an ε₂ under 2, or under 5 if that zero is sharp. The strongest peak of energy loss can lie far higher. Over 8 eV ε₁ often grazes zero, so the plasmon can be many eV wide, and another zero could have counted. Its energy hasn't been tested against measurement.", "The remaining notes are on the crystal's structure and ground state.", "r²SCAN can give a metal moments that are too large, or that the real one lacks, and can choose the wrong order."], "structure": {"cell": {"a": 6.207}, "sites": [["Zr", "4a", 0, 0, 0], ["Co", "4c", 0.25, 0.25, 0.25], ["Rh", "4d", 0.75, 0.75, 0.75], ["Al", "4b", 0.5, 0.5, 0.5]], "relaxed_in": "r²SCAN", "starting_structure": "a calculated one from the Open Quantum Materials Database"}, "values": {"unscreened_plasma_energy_of_free_electrons_eV": 3.35, "lowest_plasmon_eV": 15.62, "interband_onset_eV": null, "reflectance_percent": {"450 nm": 47, "550 nm": 48, "633 nm": 45, "650 nm": 45}, "permittivity_at_633_nm": {"ε1": 13, "ε2": 16}, "dip_in_reflectance": {"wavelength_nm": 390, "reflectance_percent": 44}, "interband_ε2": {"0.5 eV": 38, "0.75 eV": 29, "1 eV": 15, "1.25 eV": 13, "1.5 eV": 13, "2 eV": 16, "3 eV": 15, "5 eV": 12}, "colour_CIELAB": {"L*": 74, "a*": -3, "b*": 0, "C*": 3}, "sunlight_absorbed_by_an_opaque_piece_percent": 52, "daylight_through_a_10_nm_film_percent": 23, "width_of_hyperbolic_range_eV": null, "absorption_of_a_small_sphere_in_water_um2_per_um3": {"400 to 700 nm": 10, "700 to 1350 nm": 5.7}, "mean_interband_ε2_from_800_to_2500_nm": 20}, "ground_state": {"method": "r²SCAN", "program": "dft", "energy_above_hull_meV_per_atom": 0, "magnetic_order": "antiferromagnetic"}, "notes_on_the_results": {"notes": ["The free electrons' plasma energy is 3.35 eV (3.4 along a, 3.4 along b and 3.2 along c). The mean ε₁ first rises through zero at 1.02 eV, but with an ε₂ of 16 that is too damped to count as a plasmon. The lowest zero that is sharp, or has little loss, is the plasmon at 15.62 eV.", "Up to 8 eV, the mean ε₂ of the transitions between bands has local peaks of 20 at 2.4 eV and 19 at 3.8 eV. It is already over 1 at 0.3 eV, the lowest energy that is looked at, so no onset is given. A clear window, in which it stays under 1 just above the plasmon, is looked for only where the plasmon lies under 5 eV.", "Between 0.5 and 5 eV, a small sphere of it in water absorbs with its most prominent peak at 1.05 eV, where its cross-section for each volume is 6.8 μm² per μm³ and ε is 2.0 + 14i for the polarisation that absorbs most. By 5 eV that cross-section has risen further, to 44. The sphere's plasmon needs ε₁ near −3.5 and a small ε₂.", "The order of its spins splits polarisations that the structure makes alike, so its contrast between polarisations and any hyperbolic range may owe something to that order, and aren't given as values."]}, "run_times": {"this_property": ["r²SCAN single point with independent-particle optics (8 atoms, 720 k-points, 180-point k-mesh for the optics, 117 bands, k·p interpolation between the k-points, spin-polarised): 2.5 min on 4 vCPUs (AMD EPYC)."]}}